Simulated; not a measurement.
{"formula": "HfNi2Cu", "space_group": "Pmmn", "property": "plasma frequency and Fermi velocity", "method": {"name": "r²SCAN", "program": "The DFT code and BoltzTraP2 26.3.1", "known_error": "In our tests on 28 metals, its plasma frequencies missed the measured ones by 13% in the median and were mostly too high, most of all in the magnets Fe and FeSn, at 1.7 and 2.6 times the measured."}, "notes": ["BoltzTraP2 interpolated the bands from 330 irreducible k-points. The sums over the Fermi surface are at 300 K, without spin–orbit coupling. The plasma frequency is Drude's, unscreened. All electrons are taken to have one mean free path λ, which isn't calculated. Correlations that make electrons heavier are left out."], "structure": {"origin_choice": 2, "cell": {"a": 4.286, "b": 5.302, "c": 4.591}, "sites": [["Hf", "2a", 0.25, 0.25, 0.1607], ["Ni", "4e", 0.25, 0.0041, 0.6654], ["Cu", "2b", 0.25, 0.75, 0.2103]], "relaxed_in": "r²SCAN", "starting_structure": "a calculated one from the Alexandria database"}, "values": {"plasma_frequency_eV": 4.47, "rms_fermi_velocity_1e5_m_per_s": 4.57, "resistivity_times_mean_free_path_1e-16_ohm_m2": 12.1, "lowest_plasma_frequency_eV": 3.33, "highest_plasma_frequency_eV": 5.18, "resistivity_times_mean_free_path_along_best_axis_1e-16_ohm_m2": 9.3, "resistivity_times_mean_free_path_along_worst_axis_1e-16_ohm_m2": 20.4}, "ground_state": {"method": "r²SCAN", "program": "dft", "energy_above_hull_meV_per_atom": 47, "magnetic_order": "none"}, "notes_on_the_results": {"notes": ["The plasma frequency is 5.18 eV along a, 4.71 along b and 3.33 along c, with a root mean square of 4.47. On their own k-mesh, these sums have 0.48 states per eV and atom at the Fermi level.", "The resistivity times λ is 9.30 × 10⁻¹⁶ Ω m² along a, 11.0 along b and 20.4 along c, with a harmonic mean of 12.1."]}, "run_times": {"this_property": ["r²SCAN single point with band energies (8 atoms, 420 k-points, bands at 128 k-points): 31 s on 4 vCPUs (AMD EPYC).", "r²SCAN single point with band energies, 2 runs (8 atoms, 420 k-points): 10 s (bands at 330 k-points) and 12 s (bands at 320 k-points) on 16 vCPUs (AMD EPYC).", "BoltzTraP2, band interpolation and Boltzmann transport, 2 runs (8 atoms): 5 s (6 bands, 128 irreducible k-points) and 5 s (5 bands, 330 irreducible k-points) on 4 vCPUs (AMD EPYC).", "Together these used 8.6 vCPU-minutes."]}}